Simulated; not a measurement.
{"formula": "TiSnO4", "space_group": "I4_1md", "property": "point defect", "of": {"defect": "Al on Sn's site"}, "method": {"name": "HSE06 supercell at one k-point, with the atoms held where r²SCAN left them after a search in PBEsol, and corrected for its size", "program": "VASP 6.6.1, with our DFT code for the band gap and the permittivities, and pydefect 0.10.1 for the correction", "known_error": "Only two deep acceptors' levels were checked, which were 0.06 and 0.13 eV deeper than measured; it binds localised holes less deeply than our study in r²SCAN, by up to 2 eV in the widest gaps."}, "notes": ["Charges from +1 to −1 were calculated, in a supercell of 96 atoms whose images lie 11.2 Å apart. There, at one mean-value k-point, away from Γ, VASP relaxed nine defect structures with PBEsol, and then, with r²SCAN, the best at each charge that the defect held. A relaxation stops, often at its first step in the second functional, once it is predicted to gain under 4 meV more in the first or 8 meV in the second, and that gain is counted. One that runs out of steps may have up to 50 meV left. The size correction (after Kumagai and Oba) uses a static permittivity of 26 to 137 by axis.", "VASP then ran HSE06 on three of the defect's structures and on the perfect cell, with the atoms held. Those are the states that were stable in r²SCAN or might become so, and the hybrid hasn't tested any other charge. The valence-band top is the perfect cell's highest level, moved by r²SCAN's step from its k-point to the true top, and the gap of 3.4 eV is HSE06's by our DFT code. These values leave out spin–orbit coupling, which hardly changes the ground state's gap.", "This Al has no valence electron left to give once the defect's charge is −1, so at +1 the further holes are on the host's atoms. Only the nearest neighbours are listed, so longer bonds may be left out.", "The remaining notes are on the crystal's structure and ground state.", "The gap in r²SCAN is typically 20 to 30% too narrow, by our tests."], "caution": "Some of these results are doubtful; see the notes after them.", "structure": {"cell": {"a": 6.618, "c": 6.177}, "sites": [["Ti", "4a", 0, 0, 0], ["Sn", "4a", 0, 0, 0.4978], ["O", "8b", 0, 0.1932, 0.7589], ["O", "8b", 0, 0.1965, 0.2363]], "relaxed_in": "r²SCAN", "starting_structure": "a calculated one from the Alexandria database"}, "values": {"host_band_gap_eV": 3.44, "stable_charges": [1, 0, -1], "transition_levels": [{"charges": "+1/0", "above_valence_band_eV": 0.45, "below_conduction_band_eV": 2.98}, {"charges": "0/-1", "above_valence_band_eV": 0.57, "below_conduction_band_eV": 2.87}]}, "ground_state": {"method": "r²SCAN", "program": "our DFT code", "energy_above_hull_meV_per_atom": 49, "magnetic_order": "none"}, "notes_on_the_results": {"notes": ["As the Fermi level rises through the gap, the defect's charge goes from +1 to 0, then −1. (+1/0) lies 0.45 eV above the valence-band top and 2.98 eV below the conduction-band bottom. (0/−1) lies 0.57 eV above the valence-band top and 2.87 eV below the conduction-band bottom.", "Counting from the valence-band top, the study from r²SCAN's energies, in the same gap, has (+1/0) unsettled at 0.06 eV; (0/−1) at 0.67 eV. That study's energy at a charge of 0 isn't plain r²SCAN's, whose self-interaction tends to spread a carrier. The trapped hole's energy is taken from its orbital, as calculated in the same structure without that carrier.", "At a charge of −1, it has 6 O at 1.93 to 1.97 Å, where Sn had 6 O at 2.03 to 2.07 Å. At a charge of 0, with one unpaired electron and 74% of the atoms' spin on one O, it has 6 O at 1.88 to 1.96 Å, where Sn had 6 O at 2.03 to 2.07 Å. At a charge of +1, it has 6 O at 1.80 to 2.02 Å, where Sn had 6 O at 2.03 to 2.07 Å, and lies 0.3 Å off the site, and one O atom has moved 0.8 Å off its site, and two O have formed a bond of 1.53 Å.", "At a charge of +1, HSE06 leaves a force of 1.1 eV/Å, net of any in the perfect cell, on an atom, so that state might gain up to some tenths of an eV by relaxing. With self-interaction taken out, the study in r²SCAN traps a hole 0.67 eV from the valence-band top, at a charge of 0. Methods can differ by half an eV or more on such a carrier, even on one structure.", "The charge 0 is stable by only 0.06 eV, which is within this method's error, so it may not be stable at all. In the study in r²SCAN, the last hole at a charge of +1 is bound hardly more deeply, if at all, than one that traps itself in the perfect crystal, which gains 0.21 eV with its self-interaction avoided. So it may belong or pass to the host, and that charge may not be stable. In such a compound of Ti, HSE06's gap may be too wide as well as too narrow, and the levels' depths err with it.", "The remaining notes are on the crystal's structure and ground state.", "Another structure of this formula, one from the Materials Project in space group Cmmm, lies 24 meV per atom below the crystal."]}, "run_times": {"this_property": ["Our DFT code, r²SCAN single point (12 atoms, 4×4×4 k-mesh): 8 s on 4 vCPUs (AMD EPYC).", "Our DFT code, HSE06 single point (12 atoms, 4×4×4 k-mesh): 14 s on 16 vCPUs (AMD EPYC).", "Our DFT code, r²SCAN single point with band energies (12 atoms, 5×5×5 k-mesh, bands at 4 k-points): 9 s on 4 vCPUs (AMD EPYC).", "Our DFT code, r²SCAN DFPT Γ-point phonons, permittivity and Born charges with their ground state (12 atoms, 5×5×5 k-mesh, further k-points of its own for the field's response): 26 s on 16 vCPUs (AMD EPYC).", "Our DFT code, r²SCAN DFPT Γ-point phonons with their ground state (12 atoms, 8×8×8 k-mesh): 53 s on 16 vCPUs (AMD EPYC).", "pydefect, finite-size charge corrections, 15 runs: 2 to 3 s each on 4 vCPUs, summing to 32 s.", "Its runs, timed or not, include those on the perfect crystal, and the semilocal search for the defect's structures."]}}